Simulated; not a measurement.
{"title": "SF₆ breaking its S–F bond, on bare InP(110)", "sort": "an etchant's dissociation", "process": "chemical etching, by neutral molecules or atoms in a vacuum, with no ions, light or solvent", "equation": "the surface + SF₆(g) → 2 F (each on 1 In) + SF₄ (near the surface, with no covalent bond to it)", "notation": "A star marks an atom that is bound to the rest of the solid, a dot a dangling bond, and (g) one molecule or atom in the gas.", "surface": "bare InP(110).", "molecules": ["SF₆, sulfur hexafluoride"], "series": [{"series": "A molecule breaks one of its bonds on a bare surface (the surface: bare InP(110))", "what_changes": "the etchant", "here": "SF₆"}, {"series": "A molecule breaks one of its bonds on a bare surface (the etchant: SF₆)", "what_changes": "the surface and its site", "here": "bare InP(110)"}], "method": {"slab": "The slab was cut from the bulk crystal, with 5 atomic layers and a bare, relaxed back. The lowest 2 are held. For this record DFT relaxed all but the 24 held atoms of the slab's 60 (In₃₀P₃₀), in a periodic cell of 12.49 by 11.77 Å at 90° (1.47 nm²) that is 27.5 Å high.", "dft": "Plane-wave PAW DFT, with a cutoff of 570 eV (around which the plane waves fade out), a 2×2 mesh of k-points shifted from Γ by 0.5 and 0.5 of a step, Gaussian smearing of 0.01 eV and a dipole correction. Each gas is one molecule in a box, at the same cutoff. Structures were converged on r²SCAN+rVV10's own forces, to 0.03 eV/Å unless a doubt says otherwise, by our optimiser, in which a learned potential only chooses the next point. Each energy is then a single point with a search for lower electronic states, magnetic ones included. The values in HSE06-D3(BJ), rev-vdW-DF2 and RPBE are such single points on r²SCAN+rVV10's structures, and not those methods' own minima or saddles. RPBE has no dispersion term, so can put a state that dispersion binds, as it does a large adsorbed molecule, far too high.", "search": "Paths were searched with the potential PET-MAD (PET-MAD-S 1.6, learned from r²SCAN without spin), with D3(BJ) added. From 4 choices of reacting atoms it relaxed 108 poses with the bonds half made, tried to climb from 18 of them to saddles, and drove the bonds from 10 other starts, and found 21 paths, repeats included. The choices were of these sorts: with only F drawn to In; with F drawn to In and S to P; with F drawn to In and S to In. 5 of the lowest paths were then tried in DFT. The record gives one that runs downhill from the gas if there is one, and otherwise the lowest, preferring those without side reactions. Each saddle has a negative curvature in DFT, and was followed down on both sides. A lower path, or another reaction altogether, may exist. Any barrier between the gas and the path's start wasn't searched for in DFT. Beside those counts, a second search from 40 new starts, with another learned potential, offered DFT no further path. The lowest product was sought from poses of the whole gas, and then by 651 relaxations in another learned potential, with the fragments set down at random sites or as in like cases' products. DFT relaxed 4 of the forms that those searches gave. The times that are listed leave out those searches' runs on the potentials.", "zero_point_terms": "They are harmonic, from the vibrations of 11 atoms at and around the reacting bonds, with all the others held.", "warnings": "The optimiser's points go through the program's interface for dynamics, which can warn of a trajectory's energy whenever the search jumps to an unrelated structure. A real change of electronic state at a given structure shows against its single point, and is then listed as a doubt."}, "known_errors": ["This sort of step hasn't been checked against measurements. Where 17 saddles from the same search were set against experiments, mostly for small molecules on silicon and metals, r²SCAN+rVV10's energy from the gas was off by 0.38 eV on average (70% of their mean size), and too low in 16.", "In a random 44 steps with a whole barrier, a harder search from another seed moved that by a mean 0.04 eV (3%), and lowered no highest saddle by over 0.05 eV, but in two it found only a barrier 0.3 or 0.5 eV (5 or 48%) higher. Of eight with a partial or stray path, it lowered one by 1.05 eV (75% of those barriers' mean). Of 11 with no barrier, it gave a saddle in one. ", "Energies are electronic ones, extrapolated to no smearing, with no zero-point, thermal or entropy terms and no spin–orbit coupling. They hold for this slab and coverage, and the slab's size wasn't varied for this case.", "The usual search tries only some starts, at nearby pairs of sites, so for a dissociation it can miss a much easier route, such as an attack from another side or by a farther atom."], "doubts": ["Some of these results are doubtful; see the notes after them."], "reacting_bonds": {"mechanism_searched": "One S–F bond parts. The halves were drawn towards open atoms of the surface, but are free to end anywhere, or to part further.", "site_and_mechanism": "with only F drawn to In", "bonds_to_break": ["F62–S61"], "pairs_that_the_search_drew_together": ["In49–F62"]}, "outcome": "One saddle was found on the path. The lowest product found with no other bond of the gas parted is F (on 1 In) + SF₅ (on 1 P). At another site the product's fragments didn't hold, but parted further as DFT relaxed them, for a reaction energy of -2.53 eV in r²SCAN+rVV10.", "values": [{"quantity": "barrier", "definition": "The energy of the saddle less that of the path's start.", "eV": {"r²SCAN+rVV10": 0.96, "HSE06-D3(BJ)": 1.37, "rev-vdW-DF2": 0.59, "RPBE": 0.59}, "agreement": "The slab's 3 methods with dispersion span 0.78 eV, or 81% of r²SCAN+rVV10's value.", "zero_point_term_to_add_eV": {"r²SCAN+rVV10": -0.14}}, {"quantity": "saddle's energy from the gas", "definition": "The energy of the saddle less that of the reactants apart. It's negative where the saddle lies below the gas's level.", "eV": {"r²SCAN+rVV10": 0.65, "HSE06-D3(BJ)": 1.08, "rev-vdW-DF2": 0.37, "RPBE": 0.78}, "agreement": "The slab's 3 methods with dispersion agree on the sign, and span 0.71 eV, or 109% of r²SCAN+rVV10's value. RPBE, without dispersion, has the same sign as r²SCAN+rVV10.", "zero_point_term_to_add_eV": {"r²SCAN+rVV10": -0.13}}, {"quantity": "reverse barrier", "definition": "The energy of the saddle less that of the path's end.", "eV": {"r²SCAN+rVV10": 1.48, "HSE06-D3(BJ)": 1.64, "rev-vdW-DF2": 1.45, "RPBE": 1.47}, "agreement": "The slab's 3 methods with dispersion span 0.19 eV, or 13% of r²SCAN+rVV10's value.", "zero_point_term_to_add_eV": {"r²SCAN+rVV10": 0.03}}, {"quantity": "largest rise", "definition": "Each method's own largest rise from one state to a later one, between the reactants and the products, among the states that it calculated. In r²SCAN+rVV10 it's from the path's start to the saddle.", "eV": {"r²SCAN+rVV10": 0.96, "HSE06-D3(BJ)": 1.37, "rev-vdW-DF2": 0.59, "RPBE": 0.78}, "agreement": "The slab's 3 methods with dispersion span 0.78 eV, or 81% of r²SCAN+rVV10's value.", "zero_point_term_to_add_eV": {"r²SCAN+rVV10": -0.14}}, {"quantity": "adsorption energy", "definition": "The energy of the path's start less that of the reactants apart. It's negative where the gas binds, before it reacts. Only places near the reacting sites were searched.", "eV": {"r²SCAN+rVV10": -0.3, "HSE06-D3(BJ)": -0.29, "rev-vdW-DF2": -0.22, "RPBE": 0.19}, "agreement": "The slab's 3 methods with dispersion agree on the sign, and span 0.08 eV, or 27% of r²SCAN+rVV10's value. RPBE, without dispersion, has the opposite sign to r²SCAN+rVV10.", "zero_point_term_to_add_eV": {"r²SCAN+rVV10": 0.01}}, {"quantity": "reaction energy", "definition": "The energy of the path's end less that of the reactants apart. It's negative where the step releases energy. The product is the minimum in which this path ends, and may not be the lowest.", "eV": {"r²SCAN+rVV10": -0.83, "HSE06-D3(BJ)": -0.56, "rev-vdW-DF2": -1.08, "RPBE": -0.69}, "agreement": "The slab's 3 methods with dispersion agree on the sign, and span 0.52 eV, or 63% of r²SCAN+rVV10's value. RPBE, without dispersion, has the same sign as r²SCAN+rVV10.", "zero_point_term_to_add_eV": {"r²SCAN+rVV10": -0.16}}, {"quantity": "reaction energy to the lowest product found", "definition": "The energy of the same bond's splitting, to the lowest product of a separate search over sites and conformers, which a learned potential proposed and DFT relaxed. No path to that product was calculated. This case's series take this value. In it S61 is bonded to F67, F64, F63, F66, F65 and P55; F62 is bonded to In49.", "eV": {"r²SCAN+rVV10": -1.33, "HSE06-D3(BJ)": -1.22, "rev-vdW-DF2": -1.42, "RPBE": -0.73}, "agreement": "The slab's 3 methods with dispersion agree on the sign, and span 0.20 eV, or 15% of r²SCAN+rVV10's value. RPBE, without dispersion, has the same sign as r²SCAN+rVV10."}], "rate_constants": {"about": "log₁₀ of rates in s⁻¹ over one saddle at one site, by harmonic transition-state theory. Each takes its method's energies, and r²SCAN+rVV10's quantum vibrations of the atoms that the zero-point terms cover, with those under 50 cm⁻¹ raised to that. The spread is that of the methods with dispersion. It isn't the whole error, since tunnelling, other paths, anharmonic motion and the other atoms' entropy are left out. None is given where a barrier is too low for the theory, or from a molecule that the method binds by under 3kT. They haven't been checked against measurements, and aren't rates of growth or etching.", "tables": [{"of": "From the gas over the saddle. It's for a free site and an ideal gas at 1 Torr, and holds while adsorbed molecules mostly desorb again. None is given where they would mostly fill the site.", "rates": [{"celsius": 25, "log10_per_second": {"r²SCAN+rVV10": -6.7, "HSE06-D3(BJ)": -13.9, "rev-vdW-DF2": -2.0, "RPBE": -8.9}, "spread_in_decades": 11.9}, {"celsius": 250, "log10_per_second": {"r²SCAN+rVV10": -2.0, "HSE06-D3(BJ)": -6.2, "rev-vdW-DF2": 0.7, "RPBE": -3.3}, "spread_in_decades": 6.9}, {"celsius": 600, "log10_per_second": {"r²SCAN+rVV10": 0.7, "HSE06-D3(BJ)": -1.7, "rev-vdW-DF2": 2.3, "RPBE": 0.0}, "spread_in_decades": 4.0}]}, {"of": "From the path's start over the saddle. The molecule can desorb instead, so this doesn't rank gases by how readily they react.", "rates": [{"celsius": 25, "log10_per_second": {"r²SCAN+rVV10": -0.9, "HSE06-D3(BJ)": -7.9, "rev-vdW-DF2": 5.3, "RPBE": null}, "spread_in_decades": 13.2}, {"celsius": 250, "log10_per_second": {"r²SCAN+rVV10": 5.5, "HSE06-D3(BJ)": 1.5, "rev-vdW-DF2": 9.0, "RPBE": null}, "spread_in_decades": 7.5}, {"celsius": 600, "log10_per_second": {"r²SCAN+rVV10": 9.0, "HSE06-D3(BJ)": 6.6, "rev-vdW-DF2": null, "RPBE": null}}]}, {"of": "Backwards from the path's end over the saddle.", "rates": [{"celsius": 25, "log10_per_second": {"r²SCAN+rVV10": -14.0, "HSE06-D3(BJ)": -16.6, "rev-vdW-DF2": -13.4, "RPBE": -13.8}, "spread_in_decades": 3.2}, {"celsius": 250, "log10_per_second": {"r²SCAN+rVV10": -3.1, "HSE06-D3(BJ)": -4.6, "rev-vdW-DF2": -2.7, "RPBE": -3.0}, "spread_in_decades": 1.9}, {"celsius": 600, "log10_per_second": {"r²SCAN+rVV10": 2.7, "HSE06-D3(BJ)": 1.8, "rev-vdW-DF2": 2.9, "RPBE": 2.7}, "spread_in_decades": 1.1}]}]}, "states": {"about": "All of these are r²SCAN+rVV10's, unless a key names another method. An atom's number is its place in the cell, and a bonded neighbour is any atom within about 1.3 times the sum of the covalent radii, which at a saddle can be a mere contact. Energies count from the surface before the step, with any arriving gas far away. An imaginary wavenumber is from DFT's curvature along a direction that the optimiser's model gave, so its size is a lower limit. Atoms' moments are Hirshfeld's. A slab's gap and edges are those of the whole thin slab at its k-points, surface states and underside included, so they aren't the material's own. Those points omit Γ, so they can overstate even the slab's gap, and serve only to compare states. Where a molecule has no bound empty level, its LUMO is a state of its box. The dipole is the whole cell's, and is positive where its positive end is on top.", "in_order": [{"state": "the surface before the step", "is": "a minimum", "bonded_neighbours_Å": {"In49": "P59 2.51, P55 2.51, P43 2.52"}, "bader_charges_e": {"In49": 0.87}, "gap_eV": {"r²SCAN+rVV10": 1.87, "HSE06-D3(BJ)": 2.25}, "band_edges_from_the_vacuum_eV": {"r²SCAN+rVV10": {"highest_filled": -5.66, "lowest_empty": -3.79}, "HSE06-D3(BJ)": {"highest_filled": -5.86, "lowest_empty": -3.61}}, "dipole_e_Å": 0.0}, {"state": "the arriving gas", "is": "a molecule of SF₆", "lengths_Å": {"F62–S61": 1.57}, "bonded_neighbours_Å": {"S61": "F63 1.57, F67 1.57, F65 1.57, F66 1.57, F62 1.57, F64 1.57", "F62": "S61 1.57"}, "bader_charges_e": {"S61": 4.15, "F62": -0.69}, "homo_lumo_gap_eV": {"r²SCAN+rVV10": 8.23, "HSE06-D3(BJ)": 10.01}}, {"state": "the path's start", "is": "a minimum", "energy_eV": -0.3, "lengths_Å": {"F62–S61": 1.6, "In49–F62": 2.78}, "bonded_neighbours_Å": {"In49": "P55 2.51, P59 2.51, P43 2.52", "S61": "F63 1.57, F67 1.57, F65 1.57, F64 1.57, F66 1.58, F62 1.60", "F62": "S61 1.60"}, "bader_charges_e": {"In49": 0.92, "S61": 4.14, "F62": -0.72, "sum over the atoms from the gas": -0.05}, "gap_eV": {"r²SCAN+rVV10": 1.87, "HSE06-D3(BJ)": 2.25}, "dipole_e_Å": 0.13}, {"state": "the saddle", "is": "a saddle", "energy_eV": 0.65, "lengths_Å": {"F62–S61": 2.07, "In49–F62": 2.13}, "imaginary_wavenumber_per_cm": 271, "bonded_neighbours_Å": {"In49": "F62 2.13, P55 2.51, P43 2.54, P59 2.55", "S61": "F67 1.56, F63 1.61, F65 1.61, F64 1.64, F66 1.64, F62 2.07", "F62": "S61 2.07, In49 2.13"}, "bader_charges_e": {"In49": 1.13, "S61": 3.31, "F62": -0.65, "sum over the atoms from the gas": -0.61}, "moments_muB": {"cell": 0.0, "P59": -0.37, "S61": 0.25}, "gap_eV": {"r²SCAN+rVV10": 0.2, "HSE06-D3(BJ)": 0.43}, "dipole_e_Å": -0.28}, {"state": "the path's end", "is": "a minimum", "energy_eV": -0.83, "lengths_Å": {"F62–S61": 2.62, "In49–F62": 2.01}, "bonded_neighbours_Å": {"In49": "F62 2.01, P55 2.51, P43 2.57, P59 2.57", "S61": "F65 1.56, F67 1.56, F66 1.69, F63 1.73", "F62": "In49 2.01"}, "bader_charges_e": {"In49": 1.23, "S61": 2.64, "F62": -0.75, "sum over the atoms from the gas": -1.56}, "moments_muB": {"cell": 2.0, "P59": 0.72, "P60": 0.67}, "gap_eV": {"r²SCAN+rVV10": 0.75, "HSE06-D3(BJ)": 1.18}, "dipole_e_Å": -0.66, "other_bonds_since_the_reactants": "In53–F64 formed, and S61–F64 parted"}]}, "structures": {"about": "Positions in Å of the reacting groups and the atoms that hold them, with the vacuum along +z. The minima and saddles are r²SCAN+rVV10's. The slab is periodic in its plane, so two bonded atoms may be printed a cell apart.", "the path's start": "P43 4.16 -1.48 12.46; In49 4.17 0.41 14.13; In53 0.00 0.41 14.13; P55 6.24 1.66 14.78; P59 2.08 1.65 14.77; S61 4.04 -1.50 17.66; F62 4.21 -1.58 16.07; F63 3.97 -3.06 17.72; F64 2.48 -1.43 17.47; F65 5.60 -1.56 17.82; F66 4.11 0.07 17.56; F67 3.87 -1.41 19.21", "the saddle": "P43 4.16 -1.48 12.43; In49 4.30 0.19 14.33; In53 -0.07 0.36 14.14; P55 6.27 1.67 14.81; P59 2.12 1.49 14.54; S61 3.29 -1.16 17.63; F62 4.24 -1.34 15.80; F63 3.28 -2.76 17.77; F64 1.84 -1.22 16.85; F65 4.74 -1.09 18.34; F66 3.32 0.47 17.41; F67 2.56 -0.99 19.00", "the path's end": "P43 4.18 -1.45 12.44; In49 4.36 0.08 14.50; In53 -0.20 0.08 14.50; P55 6.26 1.68 14.84; P59 2.08 1.26 14.41; S61 2.08 -1.83 17.25; F62 4.24 -1.43 15.82; F63 2.08 -3.56 17.21; F64 -0.08 -1.43 15.81; F65 3.24 -1.92 18.28; F66 2.07 -0.16 17.47; F67 0.91 -1.93 18.27"}, "notes_on_the_results": {"doubts": ["By the path's end, S61–F64 parted too. The search didn't ask for that, and the energies include it.", "The total spin changes between the saddle and the path's end. The crossing between the spin states wasn't calculated, and may lie higher or slow the step.", "The program warned of the electronic state or energy of the path's end (changed order)."]}, "run_times": ["search for the step's paths with the learned potential PET-MAD and D3(BJ) (67 atoms): 2,513 s on 16 vCPUs (AMD EPYC).", "starts for a second search with the learned potential PET-MAD and D3(BJ) (67 atoms): 192 s on 8 vCPUs (Intel Xeon).", "searches for saddles and their ends with a learned potential, and not DFT (67 atoms): 44 s on one shared H100.", "r²SCAN+rVV10 relaxation, with the learned potential PET-MAD choosing the steps, 8 runs (60 to 67 atoms): 48 to 566 s each on 16 vCPUs (AMD EPYC, AMD EPYC 9755, Intel Xeon, Intel Xeon 6975P-C).", "r²SCAN+rVV10 single point, with a search for lower electronic states, 14 runs (60 to 67 atoms): 140 to 1,195 s each on 16 vCPUs (AMD EPYC, AMD EPYC 9755, Intel Xeon, Intel Xeon 6975P-C, Intel Xeon Platinum 8259CL).", "r²SCAN+rVV10 relaxation of a molecule in the DFT code, with the learned potential PET-MAD choosing the steps (7 atoms): 19 s on 8 vCPUs (AMD EPYC).", "r²SCAN+rVV10 single point of a molecule in the DFT code, with a search for lower electronic states (7 atoms): 17 s on 8 vCPUs (AMD EPYC).", "r²SCAN+rVV10 search for saddles and their ends in the DFT code, with the learned potential PET-MAD choosing the steps, 2 runs (67 atoms): 2,084 to 17,661 s each on 16 vCPUs (AMD EPYC, Intel Xeon).", "rev-vdW-DF2 single point, with a search for lower electronic states, 2 runs (60 to 67 atoms): 90 to 150 s each on 16 vCPUs (AMD EPYC 9755, Intel Xeon).", "RPBE single point, with a search for lower electronic states, 2 runs (60 to 67 atoms): 76 to 165 s each on 16 vCPUs (AMD EPYC 9755, Intel Xeon).", "HSE06-D3(BJ) single point, with a search for lower electronic states, 2 runs (60 to 67 atoms): 19 to 21 s each on one H100.", "ωB97M-V single point, with a search for lower electronic states (67 atoms): 74 s on one H100.", "rev-vdW-DF2 single point of a molecule in the DFT code, with a search for lower electronic states (7 atoms): 13 s on 8 vCPUs (AMD EPYC).", "RPBE single point of a molecule in the DFT code, with a search for lower electronic states (7 atoms): 8 s on 8 vCPUs (AMD EPYC).", "HSE06-D3(BJ) single point of a molecule in the DFT code, with a search for lower electronic states (7 atoms): 31 s on 8 vCPUs (AMD EPYC).", "rev-vdW-DF2 single points on 3 structures in the DFT code, with a search for lower electronic states (67 atoms): 1,700 s on 16 vCPUs (Intel Xeon Platinum 8259CL).", "RPBE single points on 3 structures in the DFT code, with a search for lower electronic states (67 atoms): 852 s on 16 vCPUs (Intel Xeon).", "HSE06-D3(BJ) single points on 3 structures in the DFT code, with a search for lower electronic states (67 atoms): 81 s on one H100.", "r²SCAN+rVV10 force constants by finite differences in the DFT code, 4 runs (60 to 67 atoms): 444 to 3,769 s each on 16 vCPUs (AMD EPYC, Intel Xeon).", "r²SCAN+rVV10 force constants by finite differences in the DFT code (7 atoms): 94 s on 8 vCPUs (AMD EPYC)."]}